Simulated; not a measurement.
{"formula": "RbHTeOF4", "space_group": "C2/c", "property": "refractive index and optical absorption", "method": {"name": "r²SCAN by independent particles, moved to HSE06's gap, without excitons, local fields, phonons or spin–orbit coupling", "program": "dft", "known_error": "In our tests on 54 crystals with direct gaps over 1.2 eV, it missed the refractive index measured below the gap by 3% on average, while Abbe numbers were about a quarter too high, and absorption near the edge was often only half the measured."}, "notes": ["If p, d or f levels of Te form a band edge, spin–orbit coupling mixes them, which can brighten a weak or forbidden transition, though not one that parity forbids.", "The onsets share the error of HSE06's gap. In our tests on 19 crystals other than halides to which it gave over 6 eV, HSE06 missed the measured gap, mostly an edge of absorption, by 0.65 eV on average, and was usually too narrow.", "Coordinates of k are in the reciprocal axes of the conventional cell.", "The remaining notes are on the crystal's structure and ground state.", "The gap of a halide in r²SCAN is typically 25 to 35% too narrow, by our tests."], "caution": "Some of these results are doubtful; see the notes after them.", "values": {"refractive_index_at_long_wavelengths": 1.55, "electronic_permittivity": 2.39, "refractive_index_at_589_nm": 1.56, "refractive_index_at_589_nm_by_polarisation": {"nearly perpendicular to the bc plane": 1.54, "along b": 1.57, "at 5° from c": 1.58}, "birefringence_at_long_wavelengths": 0.039, "birefringence_at_589_nm": 0.042, "abbe_number": 48, "onset_of_direct_absorption_at_1_per_μm_eV": 6.88, "onset_above_band_gap_eV": 0.29, "onset_of_direct_absorption_at_10_per_μm_eV": 6.96, "direct_absorption_at_589_nm_per_μm": 0, "efficiency_of_an_ideal_solar_cell_0.5_μm_thick_by_direct_absorption_percent": 0.0}, "structure": {"cell": {"a": 15.815, "b": 4.864, "c": 13.723, "beta": 93.59}, "sites": [["Rb", "8f", 0.1499, 0.1062, 0.3694], ["H", "8f", 0.1814, 0.1399, 0.1274], ["Te", "8f", 0.0876, 0.4673, 0.6227], ["O", "8f", 0.1872, 0.3241, 0.1565], ["F", "8f", 0.0287, 0.1812, 0.1468], ["F", "8f", 0.1008, 0.3785, 0.7657], ["F", "8f", 0.1006, 0.3921, 0.9862], ["F", "8f", 0.1786, 0.1822, 0.5896]], "relaxed_in": "r²SCAN", "starting_structure": "a calculated one from the Materials Project"}, "ground_state": {"method": "r²SCAN", "program": "dft", "energy_above_hull_meV_per_atom": 0, "magnetic_order": "none"}, "notes_on_the_results": {"notes": ["Every transition is moved up by 0.94 eV, which makes the least direct gap 6.83 eV, as in HSE06. The band gap in HSE06 is 6.60 eV, and without phonons nothing is absorbed between the two.", "The transition across r²SCAN's least direct gap, at the zone-boundary point k = (0.5, 0.5, 0), is weak: its Kane energy 2|p|²/m is 0.10 eV, as a mean over polarisations. That is summed over the 2 transitions within about 0.03 eV of the lowest. The first transition at that point whose mean Kane energy is 1 eV or more lies 0.17 eV higher.", "The polarisations' onsets lie close together: their spread, from where one reaches 1 per μm to where all do, is 0.08 eV.", "Up to 14 eV, the mean ε₂, smoothed, has peaks of 3.4 at 7.2 eV, 2.6 at 7.8 eV, 2.6 at 10.1 eV and 1.4 at 13.0 eV.", "Spin–orbit coupling, which is left out, narrows the least direct gap by 0.10 eV, and may move the onsets by as much.", "The remaining notes are on the crystal's structure and ground state.", "The crystal's relaxation began in space group Cc with 32 atoms in the primitive cell, and ended within 0.03 Å of the higher symmetry of space group C2/c."]}, "run_times": {"this_property": ["HSE06 single point with band energies (32 atoms, 15 k-points, bands at 8 k-points): 1.7 min on 16 vCPUs (AMD EPYC).", "r²SCAN single point with independent-particle optics, 2 runs (32 atoms, 40 k-points): 31 s (1 k-point for the optics, 72 empty bands) and 10 min (115 empty bands) on 16 vCPUs (AMD EPYC).", "Together these used 3.4 vCPU-hours."]}}